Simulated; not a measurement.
{"material": "A free film of monoclinic (P2₁/c) HfO2 with (-111) faces, 3 layers of cations thick, at its crystal's own lattice, with 4 × (H2O taken up) on each face of the cell", "series": ["A free film of monoclinic (P2₁/c) HfO2 with (-111) faces, 3 layers of cations thick, at its crystal's own lattice, with both faces ended alike. What changes is the ending.", "A free film of monoclinic (P2₁/c) HfO2 with (-111) faces, at its crystal's own lattice, with 4 × (H2O taken up) on each face of the cell. What changes is the thickness.", "A free film of a compound in the phase monoclinic (P2₁/c) with (-111) faces, 3 layers of cations thick, at its crystal's own lattice, with 4 × (H2O taken up) on each face of the cell. What changes is the compound.", "A free film of HfO2 with faces that come from the fluorite cube's {111}, 3 layers of cations thick, at its crystal's own lattice, with 4 × (H2O taken up) on each face of the cell. What changes is the phase and its face."], "method": "Plane-wave PAW DFT in VASP 6.6.1, with static nuclei and a 600 eV cutoff, on a neutral periodic film of Hf12O32H16 with 14 Å of vacuum and a dipole correction. It was cut from the crystal's r²SCAN+rVV10 structure (indexed on a cell of 5.087, 5.183 and 5.249 Å at 90.0°, 99.3° and 90.0°), with a face of 6.693 × 7.262 Å at 63.7°. Energies are on a 1×2 k-mesh that is shifted off Γ. Levels are on a 2×2 one with Γ, which can miss a band's edge, and so are HSE06's energies, as differences from r²SCAN+rVV10's. One-shot HSE06 is HSE06's energy and levels on r²SCAN+rVV10's orbitals, without self-consistency. There is no vibrational energy, substrate or electrode. The learned potential PET-MAD, with an electrostatic term of ours, relaxed 788 arrangements of a face on 1 cut of the crystal, with the inside held, and then 48 whole films. It also relaxed 5 starts made from the forms that like films take at another thickness or strain, in a smaller cell or in a like compound. With steps from PET-MAD, r²SCAN+rVV10 relaxed 7 structures, and this is the lowest that keeps the phase. The others ended +0.01, +0.01, +0.02, +0.03, +0.06 and +0.08 eV from it. No larger cell was searched, and no other phase unless this film or a like one fell into it. Every atom was free, with no symmetry. The other functionals' values are single points on that structure and on its crystal's. By our own marks, a film keeps its phase if at most a twentieth of its middle layers' bonds break, as few are new, and as vectors they lie within 0.42 Å of the crystal's on average. A bond that moves by over 1.2 Å counts as broken.", "known_errors": ["r²SCAN+rVV10's adsorption energies of water, with no vibrations, against 10 heats measured on oxides' powders: 39% off on average (our mark is 25%), and 10 are too large in size; the changes between them are 59% off (mark 50%), and 26 of 33 go the right way. This missed our marks.", "r²SCAN+rVV10's adsorption energies of water and ammonia, with no vibrations, against 6 from thermal desorption off single faces of TiO2 and MgO: 24% off on average (our mark is 25%), and 5 are too large in size; the changes between them are 40% off (mark 50%), and 6 of 6 go the right way. This met our marks.", "r²SCAN+rVV10's surface energies with water, against 7 measured on powders: 62% off on average (our mark is 25%), and 0 are too large in size; the changes between them are 92% off (mark 50%), and 13 of 17 go the right way. This missed our marks.", "The crystals' ionisation energies in HSE06, one-shot or self-consistent, against 9 from photoemission on oxides and GaN: 7% off on average (our mark is 10%), and 3 are too large in size; the changes between them are 71% off (mark 50%), and 24 of 27 go the right way. This missed our marks.", "A search with twice the effort, from another seed, found a lower form, by over 0.02 J/m², in 3 of 34 films with an ending or moved ions that keep their phase. The largest gain was 0.09 J/m², or 8% of their mean surface energy.", "The records give the forms so found, but a film with no such start may have missed as much.", "With hydrogen on the faces, the levels depend on which of several nearly tied arrangements is lowest. In 33 of our first 94 watered films with several forms, those within 0.1 eV of each other differed by over 0.5 eV in the vacuum's step, and by up to 1.9 eV, or 30% of an ionisation energy.", "In PBEsol, Quantum ESPRESSO's energies for each area differ from VASP's by 1.1% on average, in 82 of our bare films.", "On average over the 348 of our bare HfO2 films that had both, one-shot HSE06 differs from self-consistent HSE06 by 0.3% in the energy for each area, +0.05 eV (+0.6%) in the ionisation energy and +0.13 eV (+2.5%) in the gap.", "Another code, our DFT code, with its own PAW files, puts the polar, antipolar and tetragonal crystals' r²SCAN+rVV10 energies over the monoclinic's within 2.1 meV per cation of VASP's, and within 3.5%."], "doubts": ["Some of these results are doubtful; see the notes after them."], "thickness_at_the_crystal's_density_nm": 0.94, "r²SCAN+rVV10_phase": "Of the 50 bonds that its middle has as cut, it has broken 0, and it has made 0 new. As vectors they lie 0.04 Å from the crystal's. The coordination there is 6.8. So it keeps its phase.", "energies": {"about": "The film's energy over that of its crystal and the gases, for the area of its two faces, so it's their mean. The cell takes up 8 H2O, as free molecules at 0 K.", "surface_energy_J_per_m2": {"r²SCAN+rVV10": -0.398, "r²SCAN": -0.425, "PBEsol": -0.521, "LDA": -0.846, "one-shot HSE06": -0.302, "HSE06": -0.309}, "the_compound's_usual_phase": "monoclinic (P2₁/c)", "the_film's_energy_over_that_phase's_crystal_and_the_gases_meV_per_cation": {"r²SCAN+rVV10": -180.4, "r²SCAN": -192.5, "PBEsol": -236.2, "LDA": -383.5, "one-shot HSE06": -136.6, "HSE06": -140.2}, "coverage": "9.18 × (H2O taken up) per nm²", "energy_of_the_change_from_the_bare_film_eV": {"for": "each (H2O taken up)", "r²SCAN+rVV10": -1.292, "r²SCAN": -1.148, "PBEsol": -1.157, "LDA": -1.526, "one-shot HSE06": -0.975, "HSE06": -0.978, "methods_agree_on_the_sign": "yes"}}, "r²SCAN+rVV10_stress": {"about": "The film's stress beyond its crystal's, as the mean of its two faces. It's positive where a face would shrink, and x is along the cell's first axis.", "surface_stress_N_per_m": {"xx": 1.22, "yy": 1.7, "xy": -0.13}}, "levels_eV": {"the_top's_vacuum_over_the_bottom's": {"r²SCAN+rVV10": 0.0, "r²SCAN": 0.0, "PBEsol": 0.0, "LDA": 0.0, "HSE06": 0.0}, "about_the_edges": "Against the vacuum beside each face. The film's own edges are its last filled and first empty levels, wherever in the film they lie. The crystal's edges are those of the bulk, placed by the mean potential at the middle layers' cations, so they leave out surface states and confinement.", "the_film's_own_edges": {"r²SCAN+rVV10": {"top": {"ionisation_energy": 5.56, "electron_affinity": 0.71}, "bottom": {"ionisation_energy": 5.56, "electron_affinity": 0.71}, "gap": 4.85}, "one-shot HSE06": {"top": {"ionisation_energy": 6.3, "electron_affinity": 0.62}, "bottom": {"ionisation_energy": 6.3, "electron_affinity": 0.62}, "gap": 5.69}, "HSE06": {"top": {"ionisation_energy": 6.28, "electron_affinity": 0.72}, "bottom": {"ionisation_energy": 6.28, "electron_affinity": 0.72}, "gap": 5.56}}, "the_crystal's_edges": {"r²SCAN+rVV10": {"top": {"ionisation_energy": 5.49, "electron_affinity": 0.93}, "bottom": {"ionisation_energy": 5.49, "electron_affinity": 0.93}, "gap": 4.56}, "one-shot HSE06": {"top": {"ionisation_energy": 6.22, "electron_affinity": 0.47}, "bottom": {"ionisation_energy": 6.22, "electron_affinity": 0.47}, "gap": 5.75}, "HSE06": {"top": {"ionisation_energy": 6.2, "electron_affinity": 0.55}, "bottom": {"ionisation_energy": 6.2, "electron_affinity": 0.55}, "gap": 5.65}}, "change_in_the_crystal's_ionisation_energy_from_the_bare_film_as_the_faces'_mean": {"r²SCAN+rVV10": -1.78, "one-shot HSE06": -1.78, "HSE06": -1.77, "methods_agree_on_the_sign": "yes"}}, "r²SCAN+rVV10_structure": {"about": "Coordinations are Hoppe's effective ones, with their weighted bond lengths. An anion's charge is Bader's, with its hydrogens'. A face's anions are those down to 1.2 Å under its outer layer of cations.", "space_group_within_0.05_A": "P-1", "its_cut_leaves_two_like_faces": true, "the_crystal": {"coordination": 6.8, "bond_A": 2.125, "bader_charge_e": 2.65, "anions": ["4 O on 3 cations at 2.08 Å, -1.30 e", "4 O on 4 cations at 2.19 Å, -1.35 e"]}, "layers_of_cations_from_the_top": {"coordination": [6.7, 6.8, 6.7], "bond_A": [2.134, 2.126, 2.134], "bader_charge_e": [2.66, 2.66, 2.66]}, "spacings_between_them_A": [3.129, 3.129], "their_changes_from_the_crystal's_percent": [-0.2, -0.2], "each_face's_anions_and_any_foreign_ones_inside": {"top": ["4 O on 3 cations at 2.12 Å, -1.32 e", "2 O on 4 cations at 2.18 Å, -1.35 e", "1 OH on 1 cation at 2.15 Å, -0.70 e", "1 OH on 2 cations at 2.16 Å, -0.69 e", "1 OH2 on 0 cations, -0.01 e", "2 OH2 on 1 cation at 2.31 Å, +0.01 e"], "bottom": ["4 O on 3 cations at 2.12 Å, -1.32 e", "2 O on 4 cations at 2.18 Å, -1.35 e", "1 OH on 1 cation at 2.15 Å, -0.69 e", "1 OH on 2 cations at 2.16 Å, -0.69 e", "1 OH2 on 0 cations, -0.01 e", "2 OH2 on 1 cation at 2.31 Å, +0.01 e"]}, "cell_A": [[6.693, 0.0, 0.0], [3.221, 6.509, 0.0], [0.0, 0.0, 28.7]], "fractional_positions": {"H": "0.2842 0.2195 0.7555; 0.1077 0.0267 0.7166; 0.1487 0.3282 0.7098; 0.8930 0.0213 0.6949; 0.0700 0.6273 0.6937; 0.7993 0.5101 0.6892; 0.5411 0.6253 0.6853; 0.3883 0.0275 0.6800; 0.9500 0.5807 0.3200; 0.7972 0.9828 0.3147; 0.5389 0.0980 0.3108; 0.2682 0.9808 0.3062; 0.4453 0.5867 0.3051; 0.1896 0.2799 0.2902; 0.2306 0.5814 0.2834; 0.0540 0.3886 0.2445", "O": "0.2239 0.1928 0.7274; 0.0527 0.9380 0.7004; 0.6622 0.4869 0.6878; 0.0292 0.5276 0.6799; 0.4186 0.9297 0.6546; 0.7600 0.0767 0.6366; 0.3152 0.6069 0.6277; 0.0074 0.2501 0.6207; 0.7314 0.6229 0.6010; 0.4082 0.2662 0.5862; 0.9670 0.7972 0.5778; 0.3195 0.9278 0.5667; 0.7088 0.3219 0.5435; 0.0681 0.4436 0.5303; 0.6248 0.9694 0.5222; 0.3085 0.6167 0.5078; 0.0297 0.9916 0.4922; 0.7134 0.6389 0.4778; 0.2702 0.1647 0.4697; 0.6294 0.2864 0.4564; 0.0188 0.6803 0.4332; 0.3713 0.8111 0.4222; 0.9301 0.3420 0.4137; 0.6069 0.9853 0.3990; 0.3309 0.3580 0.3793; 0.0231 0.0012 0.3722; 0.5783 0.5315 0.3633; 0.9196 0.6785 0.3453; 0.3091 0.0805 0.3201; 0.6761 0.1212 0.3122; 0.2856 0.6701 0.2995; 0.1144 0.4153 0.2726", "Hf": "0.1230 0.9339 0.6208; 0.6444 0.3841 0.6129; 0.0878 0.4869 0.6062; 0.6134 0.9339 0.5961; 0.4280 0.3051 0.5118; 0.9544 0.7511 0.5026; 0.3839 0.8572 0.4974; 0.9103 0.3033 0.4881; 0.7249 0.6743 0.4039; 0.2505 0.1212 0.3938; 0.6939 0.2240 0.3871; 0.2153 0.6743 0.3792"}}, "notes_on_the_results": {"doubts": ["Some of its molecules are on no cation, and can turn at little cost, so its levels and the vacuum's step are those of just one of many nearly tied arrangements."]}, "run_times": ["a crystal's r²SCAN+rVV10 relaxation in VASP, with steps from PET-MAD (12 atoms): 473 s on 16 vCPUs (AMD EPYC).", "a search of the faces with the learned potential PET-MAD, 5 runs (36 to 60 atoms): 132 to 721 s each on 16 vCPUs (AMD EPYC, Intel Xeon).", "a film's r²SCAN+rVV10 relaxation in VASP, with steps from PET-MAD, 8 runs (36 to 60 atoms): 496 to 1,260 s each on 16 vCPUs (AMD EPYC, Intel Xeon).", "relaxations with the learned potential PET-MAD, 4 runs (36 to 60 atoms): 28 to 82 s each on 8 vCPUs (AMD EPYC, Intel Xeon).", "a film's single points in VASP, in r²SCAN+rVV10, r²SCAN, PBEsol and the LDA, with Bader's charges by critic2, 2 runs (36 to 60 atoms): 602 to 657 s each on 16 vCPUs (AMD EPYC).", "a film's one-shot HSE06 single point in VASP, after one in r²SCAN+rVV10, 2 runs (36 to 60 atoms): 581 to 1,027 s each on 16 vCPUs (AMD EPYC).", "a film's HSE06 single point in VASP, after one in r²SCAN+rVV10, 2 runs (36 to 60 atoms): 3,110 to 3,325 s each on 32 vCPUs (AMD EPYC, Intel Xeon).", "a crystal's single points in VASP, in r²SCAN+rVV10, r²SCAN, PBEsol and the LDA, with Bader's charges by critic2 (12 atoms): 213 s on 8 vCPUs (AMD EPYC).", "a crystal's one-shot HSE06 single point in VASP, after one in r²SCAN+rVV10, 2 runs (12 atoms): 135 to 283 s each on 8 vCPUs (AMD EPYC).", "a crystal's HSE06 single point in VASP, after one in r²SCAN+rVV10, 2 runs (12 atoms): 583 to 653 s each on 32 vCPUs (AMD EPYC, Intel Xeon).", "a crystal's single points in VASP, in r²SCAN+rVV10, r²SCAN, PBEsol and the LDA, with Bader's charges by critic2 (12 atoms): 176 s on 16 vCPUs (AMD EPYC).", "a molecule's r²SCAN+rVV10 relaxation in VASP, and its single points in the other functionals (3 atoms): 457 s on 16 vCPUs (AMD EPYC)."]}